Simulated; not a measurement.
{"step": "CH3CHCH2* → CH2CHCH2* + H*", "covered_by": "CH3C*, 4 in the cell, or 4.0 a nm²", "face": "Rh(111)", "about": "Part of a network of reactions for the thermal atomic layer deposition of Rh on itself. The slab was cut from the crystal at rev-vdW-DF2's lattice (a = 3.811 Å), and is 6.6 Å thick, with its lowest 50% of atoms held. In rev-vdW-DF2's tests of this slab with Cl, CO and an adatom, a finer k-mesh than the energies' moved an energy of adsorption by up to 0.01 eV (0.6%), a wider cell (where the site was the same) by 0.04 eV (2.1%), and more held layers by 0.06 eV (3.0%), where the percentages are of those energies' mean size. The clean slab has no moment in rev-vdW-DF2, but r²SCAN+rVV10 has a magnetic state that is 3 meV an atom lower, which isn't used.", "method": "Plane-wave PAW DFT in our DFT code. rev-vdW-DF2 made the structures and vibrations, from starts that learned potentials proposed, and r²SCAN+rVV10, optB88-vdW and RPBE are single points on those structures. optB88-vdW is close kin to rev-vdW-DF2, so their agreement shows little. RPBE has no dispersion, so it binds large fragments too weakly, to the slab and to each other. A star marks what is adsorbed. Energies are electronic, with no zero-point energy unless they say so. PET-MAD ran with D3 dispersion. The slab is Rh64, with its lowest 32 atoms held, in a cell of 1.01 nm² by 25 Å, with a dipole correction. Its k-mesh is 2×2 shifted for structures and 3×3 shifted for energies, which are extrapolated from a Gaussian smearing of 0.2 eV. Each energy had a search for lower electronic states. rev-vdW-DF2's also tested for a magnet, and the other methods have spin only where it found one. In a bond or a structure the slab's atoms are marked (s) and the layer's (l), and z is from the slab's highest atom under the layer alone. Atoms count as bonded within 1.22 times the sum of their covalent radii plus 0.1 Å, and hollows of different stacking aren't told apart. Wavenumbers are with the slab held still, so by the reduced mass the stretch of a bond to one of its atoms is too low, by up to about half where that atom is much the lighter. The layer is held still too, so the stretch of a heavy atom's bond to one of its light atoms can be several times too low. The layer's copies are spectators, and whatever the equation names is added to them. Every structure has that same count, which stay whole on the slab but are arranged anew, and its energy is taken against the layer alone, as its own search arranged it, which needn't be the lowest way. What is added can squeeze the spectators into the rest of a small cell, which can cost more than on a wide face at this coverage. Only a metal atom that is added, bare or in a complex, may bond to spectators, and not if one of its ligands is their like. Any other bond to one counts as another species, and so as another step. Whether such a layer would form, or last at a process's temperature, isn't tested here. Each reactant and product is at its lowest found, in a cell of its own with the whole layer.", "the_layer_alone_in_rev-vdW-DF2": {"copies_by_their_bonds": {"C to 3 Rh": 4}}, "search": "The learned potential PET-MAD began 18 scans and 40 guesses with the bonds half made, tried tops in 112 further arrangements of the spectators, and refined the lowest. DFT tried 3 of its lowest paths, and a lower one may exist. Moves between sites, of the spectators too, are taken to be faster than the step.", "known_errors": ["Against 15 barriers of small molecules on Ru, Rh, Ir and NiAl, derived from measurements (three are those of functionals that match molecular beams, one of them RPBE), the mean absolute error was 0.41 eV (46% of the mean size) in rev-vdW-DF2, 0.50 (55%) in r²SCAN+rVV10, 0.35 (39%) in optB88-vdW and 0.16 (18%) in RPBE. On average rev-vdW-DF2 put the 7 from the gas 0.56 eV (77%) too low, the 5 splittings on the surface 0.29 eV (31%) too low and the 3 recombinations 0.28 eV (22%) too high. In rev-vdW-DF2, 29 differences between them of over 0.2 eV (0.87 on average) were 58% off, and 86% had the right sign. So rev-vdW-DF2 missed our pass mark (0.2 eV and 25%, with differences under 50% off and 85% right in sign). RPBE met it. Trends between faces are barely tested. No measured case had a halogen, a precursor or a large ligand, or was on Mo or a silicide.", "That check is of clean faces. Among spectators only two values were checked, water's binding among O on Ru and CO's barrier to burning among O on Rh (with 0.44 of a layer, against the measured 0.5), and the mean absolute error was 0.18 eV (20% of the mean size) in rev-vdW-DF2, 0.33 (37%) in r²SCAN+rVV10, 0.18 (21%) in optB88-vdW and 0.27 (30%) in RPBE. These are too few for a pass.", "A lower arrangement may exist. A fragment that is no step's reactant has seldom had such a start.", "Of 161 random states and tops on covered faces, a search twice as long from another seed found one lower by over 0.1 eV for 29 (18%), by 1.12 eV at most, and only a higher one for 25. It found one for 1 of the 2 that had none.", "In 14 random cases with no spin in the narrower cells, VASP's r²SCAN+rVV10 gave the saddles' heights over their two ends within 0.008 eV of this program's on average (1.0% of their mean size), and 0.04 eV at worst."], "outcome": "The top is a saddle that was converged on DFT's forces, with a negative curvature along its mode. DFT relaxations from its two sides gave the structures before and after it. Those could stop at 0.05 eV/Å, so either may be a shelf and no true minimum.", "top_above_the_reactants_eV": {"covered": {"rev-vdW-DF2": 0.39, "r²SCAN+rVV10": 0.39, "optB88-vdW": 0.49, "RPBE": 0.5, "range": "0.11 eV, 25% of their mean size (0.10 eV without RPBE)"}, "clean": {"rev-vdW-DF2": 0.35, "r²SCAN+rVV10": 0.33, "optB88-vdW": 0.44, "RPBE": 0.51}}, "top_above_the_free_molecule_eV": {"covered": {"rev-vdW-DF2": -0.68, "r²SCAN+rVV10": -0.92, "optB88-vdW": -0.61, "RPBE": 0.7, "range": "1.62 eV, 223% of their mean size (0.31 eV without RPBE)", "signs": "differ, but only by RPBE's"}, "clean": {"rev-vdW-DF2": -0.93, "r²SCAN+rVV10": -1.21, "optB88-vdW": -0.82, "RPBE": 0.22}}, "top_above_the_products_eV": {"covered": {"rev-vdW-DF2": 0.86, "r²SCAN+rVV10": 0.93, "optB88-vdW": 0.88, "RPBE": 0.78, "range": "0.15 eV, 17% of their mean size (0.07 eV without RPBE)"}, "clean": {"rev-vdW-DF2": 0.74, "r²SCAN+rVV10": 0.8, "optB88-vdW": 0.75, "RPBE": 0.69}}, "reaction_energy_eV": {"covered": {"rev-vdW-DF2": -0.47, "r²SCAN+rVV10": -0.54, "optB88-vdW": -0.38, "RPBE": -0.28, "range": "0.26 eV, 62% of their mean size (0.16 eV without RPBE)", "signs": "agree"}, "clean": {"rev-vdW-DF2": -0.39, "r²SCAN+rVV10": -0.47, "optB88-vdW": -0.31, "RPBE": -0.19}}, "rise_of_the_top_from_the_clean_face_eV": {"rev-vdW-DF2": 0.25, "r²SCAN+rVV10": 0.29, "optB88-vdW": 0.21, "RPBE": 0.49, "range": "0.28 eV, 90% of their mean size (0.08 eV without RPBE)", "signs": "agree"}, "rates": {"about": "By transition-state theory, at kT/h over the highest in free energy of the top and the two sides, with no tunnelling, diffusion or count of equivalent paths. Where two fragments meet, a constant is per site, and is to be multiplied by both coverages. The adsorbate's atoms vibrate harmonically on a rigid slab, with imaginary modes and those under 50 cm⁻¹ raised to that, which understates the entropy of what is loosely bound. They leave out the layer's own vibrations and the entropy of its arrangements.", "°C": [200, 300, 400], "forward": {"rev-vdW-DF2_zero_point_change_to_the_top_eV": -0.15, "rev-vdW-DF2_prefactor_over_the_top_at_300_°C_per_s": "3.4e+12", "log10_rate_constant_per_s": {"rev-vdW-DF2": [9.9, 10.4, 10.7], "r²SCAN+rVV10": [9.9, 10.4, 10.7], "optB88-vdW": [8.8, 9.5, 10.0], "RPBE": [8.8, 9.4, 9.9], "range": [1.1, 1.0, 0.8], "range_without_RPBE": [1.1, 0.9, 0.7]}}, "backward": {"rev-vdW-DF2_zero_point_change_to_the_top_eV": 0.0, "rev-vdW-DF2_prefactor_over_the_top_at_300_°C_per_s": "6.4e+12", "log10_rate_constant_per_s": {"rev-vdW-DF2": [3.5, 5.2, 6.3], "r²SCAN+rVV10": [2.8, 4.6, 5.8], "optB88-vdW": [3.4, 5.1, 6.2], "RPBE": [4.4, 5.9, 7.0], "range": [1.6, 1.3, 1.2], "range_without_RPBE": [0.7, 0.6, 0.5]}}, "from_the_gas": {"about": "Of an ideal gas that is trapped at every collision, and then either leaves or takes this step, on 15 sites a nm². It assumes a free way to where the path begins, which may be a ready hole in the layer, so the real chance may be orders of magnitude lower.", "collisions_per_site_and_s_at_10_Pa": [12000.0, 11000.0, 10000.0], "log10_chance_per_collision_if_the_way_in_is_free": {"rev-vdW-DF2": [0.0, 0.0, 0.0], "r²SCAN+rVV10": [0.0, 0.0, 0.0], "optB88-vdW": [0.0, 0.0, -0.1], "RPBE": [-11.5, -10.3, -9.4], "range": [11.5, 10.3, 9.4], "range_without_RPBE": [0.0, 0.0, 0.1]}}}, "in_rev-vdW-DF2": {"apart": {"CH3CHCH2*": "C to 1 Rh (×2)", "CH2CHCH2*": "C to 1 Rh (×3)", "H*": "H to 3 Rh"}, "along_the_path": {"before": {"eV_against_the_top_on_the_structures_mesh": -0.31, "parting_C6–H7_Å": 1.1, "bonded": "C to 1 Rh (×2)"}, "top": {"eV_against_the_top_on_the_structures_mesh": 0.0, "parting_C6–H7_Å": 1.34, "bonded": "C to 1 Rh (×3); H to 1 Rh"}, "after": {"eV_against_the_top_on_the_structures_mesh": -0.65, "parting_C6–H7_Å": 2.43, "bonded": "C to 1 Rh (×3); H to 3 Rh"}}, "at_the_top": {"bonds_to_the_slab_Å": {"C1–Rh(s)": [2.12], "C4–Rh(s)": [2.22], "C6–Rh(s)": [2.26], "H7–Rh(s)": [1.75]}, "own_bonds_Å": {"C1–H2": 1.1, "C1–H3": 1.1, "C1–C4": 1.46, "C4–H5": 1.1, "C4–C6": 1.47, "C6–H7": 1.34, "C6–H8": 1.1, "C6–H9": 1.1}, "bader_charge_e": -0.09, "bader_charges_e": {"C1": -0.09, "H2": 0.02, "H3": 0.01, "C4": -0.08, "H5": 0.03, "C6": -0.08, "H7": 0.02, "H8": 0.05, "H9": 0.04}, "work_function_eV": {"the_layer_alone": 4.1, "with_it": 3.72}, "wavenumbers_cm-1": "477i 103 130 133 271 324 387 465 615 678 864 886 919 940 1052 1106 1155 1186 1332 1401 1409 1557 2929 2969 2978 3042 3056", "to_the_nearest_spectators_Å": ["H9–H(l) 2.31", "H2–H(l) 2.48", "H8–H(l) 2.52"], "structure_Å": "C1 0.00 0.00 2.08; H2 -0.76 0.69 2.48; H3 -0.10 -1.02 2.48; C4 1.35 0.53 2.05; H5 1.44 1.62 2.20; C6 2.55 -0.24 2.40; H7 3.39 -0.65 1.44; H8 3.32 0.33 2.94; H9 2.35 -1.22 2.85; Rh(s) -0.34 -0.08 -0.01; Rh(s) 2.35 -0.05 0.16; H(l) 1.68 -3.40 3.22; H(l) -0.77 3.07 3.16; H(l) 5.64 1.29 3.10"}}, "notes": ["In RPBE the reactant lies above the free molecule at this structure, so barriers and rates from that state mean little there."], "doubts": ["The barrier to getting through the layer from the gas has no estimate here, and may be what limits this step."], "run_times": ["a search for a fragment's layers with the learned potential PET-MAD (124 atoms): 2,012 s on 16 vCPUs (AMD EPYC).", "anneals by molecular dynamics, and relaxations with a learned potential, and not DFT (84 atoms): 97 s on one shared H100.", "relaxations with a learned potential, and not DFT (84 atoms): 2 s on one shared H100.", "rev-vdW-DF2 relaxation of a slab in our DFT code, 5 runs (84 atoms): 39 to 126 s each on 16 vCPUs (AMD EPYC).", "rev-vdW-DF2 single point on a slab in our DFT code, with a search for lower electronic states, 4 runs (84 to 93 atoms): 53 to 344 s each on 16 vCPUs (AMD EPYC).", "a search for a fragment's poses with the learned potential PET-MAD (73 atoms): 156 s on 16 vCPUs (AMD EPYC).", "a search for a step's saddles with the learned potential PET-MAD, 2 runs (73 to 93 atoms): 770 to 1,155 s each on 16 vCPUs (AMD EPYC).", "a search for a fragment's poses among spectators with the learned potential PET-MAD (93 atoms): 393 s on 16 vCPUs (Intel Xeon).", "rev-vdW-DF2 search for a saddle and its ends in our DFT code, with the learned potential PET-MAD choosing the steps (93 atoms): 941 s on 16 vCPUs (AMD EPYC).", "r²SCAN+rVV10 single point on a slab in our DFT code, with a search for lower electronic states, 2 runs (84 to 93 atoms): 139 to 513 s each on 16 vCPUs (AMD EPYC, Intel Xeon).", "optB88-vdW single point on a slab in our DFT code, with a search for lower electronic states, 2 runs (84 to 93 atoms): 78 to 190 s each on 16 vCPUs (Intel Xeon).", "RPBE single point on a slab in our DFT code, with a search for lower electronic states, 2 runs (84 to 93 atoms): 50 to 162 s each on 16 vCPUs (AMD EPYC, Intel Xeon).", "rev-vdW-DF2 force constants of an adsorbate by finite differences in our DFT code, 2 runs (93 atoms): 662 to 1,326 s each on 16 vCPUs (Intel Xeon)."]}